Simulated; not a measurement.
{"formula": "CaMn(SeO4)2", "space_group": "I-4m2", "property": "electronic permittivity and Born charges", "method": {"name": "HSE06 perturbation theory, with the ions held, on the structure from r²SCAN+U (U = 1.7 eV on Mn), in its magnetic order and averaged over that order's domains", "program": "dft", "known_error": "In our tests of HSE06 on 15 magnetic insulators, beside four in which it gave no value or didn't finish, the electronic permittivity was typically 6% from the measured one, and no crystal's mean error was much over 10%, except in two compounds of Eu, whose values were 20 and 51% too high."}, "notes": ["The indices and the reflectance, at normal incidence, hold well below the gap and above the vibrations, and the polarisability is by Clausius and Mossotti's relation. A single permittivity is a mean over directions, and the single index and the reflectance follow from the mean electronic permittivity. The principal indices are listed lowest first, and the birefringence is their spread.", "Tensors have x along a and y in the plane of a and b, and a Born tensor is that of the atom at its site's listed position, with a row for each direction of the field. An element's sites are numbered in the structure's order.", "The structure's stability wasn't tested in HSE06.", "The remaining notes are on the crystal's structure and ground state.", "In our tests on oxides of divalent Mn or Ni, the gap in r²SCAN with a U was mostly too narrow, by up to 1.8 eV.", "r²SCAN+U can choose the wrong magnetic order, or give one to a crystal that really has none."], "caution": "Some of these results are doubtful; see the notes after them.", "values": {"electronic_permittivity": 2.98, "refractive_index": 1.73, "principal_refractive_indices": [1.694, 1.694, 1.791], "birefringence": 0.097, "reflectance_below_the_gap": 0.071, "electronic_polarisability_Å3_per_formula_unit": 14.8, "electronic_permittivity_tensor": [[2.87, 0, 0], [0, 2.87, 0], [0, 0, 3.21]], "born_charges_e": [{"site": "Ca", "mean": 2.63, "tensor": [[2.51, 0, 0], [0, 2.51, 0], [0, 0, 2.89]]}, {"site": "Mn", "mean": 2.81, "tensor": [[2.62, 0, 0], [0, 2.62, 0], [0, 0, 3.21]]}, {"site": "Se1", "mean": 3.39, "tensor": [[3.29, 0, 0], [0, 3.29, 0], [0, 0, 3.6]]}, {"site": "Se2", "mean": 3.4, "tensor": [[3.21, 0, 0], [0, 3.21, 0], [0, 0, 3.78]]}, {"site": "O1", "mean": -1.54, "tensor": [[-2.02, 0, -0.53], [0, -0.94, 0], [-0.4, 0, -1.64]]}, {"site": "O2", "mean": -1.52, "tensor": [[-1.9, 0, -0.46], [0, -0.94, 0], [-0.41, 0, -1.73]]}]}, "structure": {"cell": {"a": 7.098, "c": 6.198}, "sites": [["Ca", "2a", 0, 0, 0], ["Mn", "2c", 0, 0.5, 0.25], ["Se", "2b", 0, 0, 0.5], ["Se", "2d", 0, 0.5, 0.75], ["O", "8i", 0.1825, 0, 0.6647], ["O", "8i", 0.3224, 0, 0.0802]], "relaxed_in": "r²SCAN+U (U = 1.7 eV on Mn)", "starting_structure": "a calculated one from the Alexandria database"}, "ground_state": {"method": "r²SCAN+U", "program": "dft", "energy_above_hull_meV_per_atom": 65, "magnetic_order": "antiferromagnetic"}, "notes_on_the_results": {"notes": ["Those differ slightly, which adds to the error of any difference between the runs, and can by itself fail a check.", "The field's k-mesh was a little too coarse. So HSE06's response is corrected by half of the change that PBEsol+U shows from that mesh to a converged one, since HSE06's electronic permittivity changed by about that share in our tests. Uncorrected, the mean electronic permittivity is 2.96."]}, "run_times": {"this_property": ["HSE06 single point (24 atoms, 8 k-points, spin-polarised): 20 s on 16 vCPUs (AMD EPYC).", "HSE06 DFPT permittivity and Born charges with their ground state (24 atoms, 8 k-points, spin-polarised): 13 min on 16 vCPUs (AMD EPYC).", "PBEsol+U single point (24 atoms, 32 k-points, spin-polarised): 16 s on 4 vCPUs (AMD EPYC).", "PBEsol+U single point (24 atoms, 120 k-points, spin-polarised): 13 s on 16 vCPUs (AMD EPYC).", "PBEsol+U single point with band energies, 2 runs (24 atoms, 120 k-points, spin-polarised): 18 s (bands at 14 k-points) and 30 s (bands at 57 k-points) on 16 vCPUs (AMD EPYC).", "PBEsol+U DFPT permittivity and Born charges with their ground state (24 atoms, 8 k-points, spin-polarised): 45 s on 16 vCPUs (AMD EPYC).", "PBEsol+U DFPT permittivity and Born charges with their ground state (24 atoms, 32 k-points, further k-points of its own for the field's response, spin-polarised): 27 s on 16 vCPUs (AMD EPYC).", "Together these used 4.1 vCPU-hours."]}}